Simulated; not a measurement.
{"formula": "C13H13ClCuN2O2", "space_group": "P-1", "property": "orbital make-up of the electronic states", "method": {"name": "r²SCAN+rVV10, with Löwdin's projections of the states", "program": "our DFT code", "known_error": "In our tests on 61 crystals, our DFT code and VASP agreed within 0.05 eV on a centre and 1 point on a share nine times in ten, but another choice of orbitals often changes a share by 10 to 60% of itself, and typically moves a centre by 0.1 eV, or by 0.3 for an early metal's d and 0.7 for a metal's p."}, "notes": ["Our DFT code projects the states on free atoms' orbitals, made orthogonal by Löwdin's method, and our own script averages over energy, so counts and shares are approximate.", "A shell's centre is the mean energy of the middle 80% of its filled states, over all its element's atoms, and its marks are the means around their 10% and 90% points. Its count includes its share of the bonds, so a formally empty shell has one too.", "Energies are from the valence-band top, and states are counted down to −12 eV. A shell may have gaps between its marks, so its centre is a mean and needn't be a level. Weight in a distant band can pull a mark far out, and the centre too.", "The shares of the highest filled and the lowest empty state are means over any states that are degenerate with them. Those within 0.3 eV can differ, since a flatter band nearby can outweigh that state.", "The rest of the states lies in shells that aren't named, such as most elements' outer s, or in no orbital, as between the atoms. Most metals' empty p shells aren't projected on, so their neighbours' counts and shares take in part of that weight.", "The remaining notes are on the crystal's structure and ground state.", "r²SCAN binds monovalent Cu in oxides too weakly against divalent Cu and the metal, by about 0.1 eV for each Cu atom in our test against measurement. So it makes Cu₂O unstable against CuO and Cu, though the real one is stable. r²SCAN binds monovalent Cu in halides too weakly against divalent Cu and the metal, by 0.3 to 0.5 eV for each Cu atom in our tests against measurement. So it makes the real CuCl, CuBr and CuI unstable, and halides with less Cu too stable.", "Without a U, the gap in r²SCAN+rVV10 of a compound with moments on an open d shell can be several times too narrow.", "r²SCAN+rVV10 can choose the wrong magnetic order, or give one to a crystal that really has none."], "caution": "Some of these results are doubtful; see the notes after them.", "values": {"filled_shells": {"N 2p": {"electrons_per_atom": 3.5, "centre_eV": -5.47, "lower_mark_eV": -10.1, "upper_mark_eV": -2.0}, "H 1s": {"electrons_per_atom": 0.6, "centre_eV": -5.95, "lower_mark_eV": -9.7, "upper_mark_eV": -2.9}, "Cu 3d": {"electrons_per_atom": 9.3, "centre_eV": -2.55, "lower_mark_eV": -4.5, "upper_mark_eV": -1.2}, "C 2p": {"electrons_per_atom": 2.7, "centre_eV": -5.36, "lower_mark_eV": -9.6, "upper_mark_eV": -1.6}, "O 2p": {"electrons_per_atom": 4.7, "centre_eV": -3.87, "lower_mark_eV": -7.5, "upper_mark_eV": -0.9}, "Cl 3p": {"electrons_per_atom": 5.6, "centre_eV": -1.97, "lower_mark_eV": -3.6, "upper_mark_eV": -1.1}}, "shares_within_0.3_eV_of_the_valence_band_top_percent": {"C 2p": 45, "O 2p": 21, "Cu 3d": 13, "N 2p": 9, "Cl 3p": 7, "H 1s": 1, "the rest": 4}, "shares_within_0.3_eV_of_the_conduction_band_bottom_percent": {"C 2p": 33, "Cu 3d": 29, "N 2p": 21, "Cl 3p": 5, "O 2p": 5, "H 1s": 1, "the rest": 6}, "shares_of_the_highest_filled_state_percent": {"C 2p": 66, "O 2p": 26, "Cu 3d": 4, "N 2p": 1, "the rest": 1}, "shares_of_the_lowest_empty_state_percent": {"Cu 3d": 52, "N 2p": 15, "Cl 3p": 9, "O 2p": 8, "C 2p": 7, "H 1s": 2, "the rest": 8}}, "structure": {"cell": {"a": 6.734, "b": 9.023, "c": 10.279, "alpha": 99.89, "beta": 98.43, "gamma": 92.45}, "sites": [["N", "2i", 0.1505, 0.346, 0.239], ["N", "2i", 0.2233, 0.4245, 0.0211], ["H", "2i", 0.0554, 0.1457, 0.47], ["H", "2i", 0.0981, 0.4085, 0.4318], ["H", "2i", 0.095, 0.9313, 0.2846], ["H", "2i", 0.1653, -0.0063, 0.0684], ["H", "2i", 0.2273, 0.1989, 0.9278], ["H", "2i", 0.262, -0.0152, 0.6107], ["H", "2i", 0.2872, 0.3233, 0.7631], ["H", "2i", 0.354, 0.8798, 0.9193], ["H", "2i", 0.3763, 0.4962, 0.6123], ["H", "2i", 0.4027, 0.1554, 0.6058], ["H", "2i", 0.4043, 0.7714, 0.6921], ["H", "2i", 0.4533, 0.8499, 0.1761], ["H", "2i", 0.5255, 0.9873, 0.6143], ["Cu", "2i", 0.2058, 0.5491, 0.1919], ["C", "2i", 0.088, 0.1652, 0.3741], ["C", "2i", 0.111, 0.3134, 0.3541], ["C", "2i", 0.1072, 0.0479, 0.2711], ["C", "2i", 0.1468, 0.0821, 0.1503], ["C", "2i", 0.1658, 0.2322, 0.1366], ["C", "2i", 0.2072, 0.2805, 0.0154], ["C", "2i", 0.2671, 0.5054, 0.9251], ["C", "2i", 0.285, 0.6636, 0.9733], ["C", "2i", 0.3004, 0.4445, 0.796], ["C", "2i", 0.3364, 0.7586, 0.8865], ["C", "2i", 0.3501, 0.5408, 0.7126], ["C", "2i", 0.3659, 0.697, 0.7583], ["C", "2i", 0.4033, 0.0523, 0.6486], ["O", "2i", 0.2551, 0.7153, 0.0964], ["O", "2i", 0.4241, 0.0837, 0.7901], ["Cl", "2i", 0.2011, 0.6898, 0.3882]], "relaxed_in": "r²SCAN+rVV10", "starting_structure": "a measured one from the Crystallography Open Database"}, "ground_state": {"method": "r²SCAN+rVV10", "program": "our DFT code", "energy_above_hull_meV_per_atom": 229, "magnetic_order": "antiferromagnetic", "kind_of_order_is_decided_in_this_method": false}, "notes_on_the_results": {"notes": ["What a shell has below the lowest energy that is counted, as in the 2s bands of N, O and F, is left out, so its count can be short. That limit may run through a band here, so the marks and centres of N 2p may depend on it.", "The remaining notes are on the crystal's structure and ground state.", "Its volume ends 7% smaller than in the measured structure from which it began. The calculation leaves out thermal and zero-point expansion.", "The magnetic order is undecided, since the lowest states are too close to rank with confidence."]}, "run_times": {"this_property": ["Our DFT code, r²SCAN+rVV10 single point with density of states (64 atoms, 36 k-points, 378-point k-mesh for the density of states, spin-polarised): 8.6 min on 16 vCPUs (AMD EPYC)."]}}